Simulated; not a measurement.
{"step": "COH* → OH* + C*", "face": "TaSi₂(10-12)", "about": "Part of a network of reactions for the thermal atomic layer deposition of TaSi2 on itself. The slab was cut from the crystal at rev-vdW-DF2's lattice (a = 4.800, c = 6.586 Å), and is 7.6 Å thick, with its lowest 52% of atoms held and Si outermost. In rev-vdW-DF2 it had the lowest surface energy of 24 endings of 6 low-index faces that aren't polar, each in its smallest cell, at chemical potentials midway between those of the film's equilibria with its two neighbouring solids. In rev-vdW-DF2's tests of this slab with Cl, CO and an adatom, a finer k-mesh than the energies' moved an energy of adsorption by up to 0.009 eV (0.6%), a wider cell (where the site was the same) by 0.01 eV (0.7%), and more held layers by 0.06 eV (3.8%), where the percentages are of those energies' mean size.", "method": "Plane-wave PAW DFT in our DFT code. rev-vdW-DF2 made the structures and vibrations, from starts that learned potentials proposed, and r²SCAN+rVV10, optB88-vdW and RPBE are single points on those structures. optB88-vdW is close kin to rev-vdW-DF2, so their agreement shows little, and RPBE has no dispersion, so it binds large fragments too weakly. A star marks what is adsorbed. Each fragment is alone in its cell on a clean face, where a film that grows is crowded and rough. Energies are electronic, with no zero-point energy unless they say so. The slab is Ta27Si60, with its lowest 45 atoms held, in a cell of 1.53 nm² by 22.5 Å, with a dipole correction. Its k-mesh is 2×2 shifted for structures and 3×3 shifted for energies, which are extrapolated from a Gaussian smearing of 0.2 eV. Each energy had a search for lower electronic states. rev-vdW-DF2's also tested for a magnet, and the other methods have spin only where it found one. Wavenumbers are with the slab held still, so by the reduced mass the stretch of a bond to one of its atoms is too low, by up to about half where that atom is much the lighter. Reactants and products are each at their lowest found, and apart, from runs that aren't among those timed here. Atoms count as bonded within 1.22 times the sum of their covalent radii plus 0.1 Å, and hollows of different stacking aren't told apart.", "search": "The learned potential PET-MAD began 18 scans and 40 guesses with the bonds half made, and refined the lowest, which it also tried at 24 other places. Another learned potential climbed from 32 copies of the lowest tops. DFT tried 4 of the lowest paths, and a lower one may exist. Moves between sites and conformers are taken to be faster than the step. One calculator jumped between all these structures, which is the likely cause of any warning on its trajectory's energy.", "known_errors": ["Against 15 barriers of small molecules on Ru, Rh, Ir and NiAl, derived from measurements (three are those of functionals that match molecular beams, one of them RPBE), the mean absolute error was 0.41 eV (46% of the mean size) in rev-vdW-DF2, 0.50 (55%) in r²SCAN+rVV10, 0.35 (39%) in optB88-vdW and 0.16 (18%) in RPBE. On average rev-vdW-DF2 put the 7 from the gas 0.56 eV (77%) too low, the 5 splittings on the surface 0.29 eV (31%) too low and the 3 recombinations 0.28 eV (22%) too high. In rev-vdW-DF2, 29 differences between them of over 0.2 eV (0.87 on average) were 58% off, and 86% had the right sign. So rev-vdW-DF2 missed our pass mark (0.2 eV and 25%, with differences under 50% off and 85% right in sign). RPBE met it. Trends between faces are barely tested. No measured case had a halogen, a precursor or a large ligand, or was on Mo or a silicide.", "A random 162 steps were searched again on PET-MAD alone, about three times as hard and from another seed. In rev-vdW-DF2 its top was over 0.1 eV lower (about 14% of a typical barrier) in 24, and that much higher in 11. Only 10 of the lower ones were converged saddles that lead to the products, and those were at most 0.5 eV lower.", "As a test of the program alone, VASP made r²SCAN+rVV10 single points on the same structures for 1099 steps of smaller fragments without spin. Its barriers differed from our DFT code's by a mean 0.004 eV (0.6% of their mean size), and by at most 0.03."], "outcome": "The top is a saddle that was converged on DFT's forces, with a negative curvature along its mode. DFT relaxations from its two sides gave the structures before and after it. Those could stop at 0.05 eV/Å, so either may be a shelf and no true minimum.", "top_above_the_reactants_eV": {"rev-vdW-DF2": 0.66, "r²SCAN+rVV10": 0.68, "optB88-vdW": 0.59, "RPBE": 0.69, "range": "0.10 eV, 15% of their mean size (0.09 eV without RPBE)"}, "reaction_energy_eV": {"rev-vdW-DF2": -0.97, "r²SCAN+rVV10": -1.15, "optB88-vdW": -1.06, "RPBE": -0.81, "range": "0.34 eV, 34% of their mean size (0.18 eV without RPBE)", "signs": "agree"}, "rates": {"about": "By transition-state theory, at kT/h over the highest in free energy of the top and the two sides, with no tunnelling, diffusion or count of equivalent paths. Where two fragments meet, a constant is per site, and is to be multiplied by both coverages. The adsorbate's atoms vibrate harmonically on a rigid slab, with imaginary modes and those under 50 cm⁻¹ raised to that, which understates the entropy of what is loosely bound.", "°C": [200, 300, 400], "forward": {"rev-vdW-DF2_zero_point_change_to_the_top_eV": -0.03, "rev-vdW-DF2_prefactor_over_the_top_at_300_°C_per_s": "2.9e+12", "log10_rate_constant_per_s": {"rev-vdW-DF2": [5.8, 7.0, 7.8], "r²SCAN+rVV10": [5.6, 6.8, 7.6], "optB88-vdW": [6.5, 7.5, 8.3], "RPBE": [5.4, 6.7, 7.5], "range": [1.1, 0.8, 0.8], "range_without_RPBE": [0.9, 0.7, 0.7]}}, "backward": {"rev-vdW-DF2_zero_point_change_to_the_top_eV": -0.02, "rev-vdW-DF2_prefactor_over_the_top_at_300_°C_per_s": "5.9e+12", "log10_rate_constant_per_s": {"rev-vdW-DF2": [-4.4, -1.4, 0.7], "r²SCAN+rVV10": [-6.5, -3.1, -0.8], "optB88-vdW": [-4.7, -1.6, 0.6], "RPBE": [-3.0, -0.3, 1.7], "range": [3.5, 2.8, 2.5], "range_without_RPBE": [2.1, 1.7, 1.5]}}}, "in_rev-vdW-DF2": {"apart": {"COH*": "C to 1 Si and 2 Ta", "C*": "C to 1 Si and 2 Ta", "OH*": "O to 1 Si and 1 Ta"}, "along_the_path": {"before": {"eV_against_the_top_on_the_structures_mesh": -0.42, "parting_C1–O2_Å": 1.42, "bonded": "C to 2 Si and 1 Ta"}, "top": {"eV_against_the_top_on_the_structures_mesh": 0.0, "parting_C1–O2_Å": 1.89, "bonded": "C to 2 Si and 1 Ta; O to 1 Si"}, "after": {"eV_against_the_top_on_the_structures_mesh": -1.25, "parting_C1–O2_Å": 3.21, "bonded": "C to 2 Si and 1 Ta; O to 1 Si and 1 Ta"}}, "at_the_top": {"bonds_to_the_slab_Å": {"C1–Si(s)": [1.85, 1.9], "C1–Ta(s)": [2.16], "O2–Si(s)": [1.83]}, "own_bonds_Å": {"O2–H3": 0.98}, "bader_charge_e": -2.21, "bader_charges_e": {"C1": -1.6, "O2": -1.16, "H3": 0.56}, "work_function_eV": {"clean": 4.94, "with_it": 4.77}, "d_band_centre_of_the_bonded_atoms_when_clean_eV": 0.57, "largest_move_of_a_slab_atom_Å": 0.49, "wavenumbers_cm-1": "388i 165 376 454 476 594 679 864 3531", "structure_Å": "C1 0.00 0.00 0.12; O2 0.96 -1.22 1.19; H3 0.35 -1.87 1.62; Ta(s) 1.19 0.39 -1.64; Si(s) -1.47 -0.80 -0.66; Si(s) -0.27 1.88 0.16; Si(s) 1.81 -1.82 -0.31"}}, "notes_on_the_results": {"doubts": ["C* moves an atom of the slab by 0.83 Å, so it doesn't simply lie on the face as that was cut."]}, "run_times": ["a search for a fragment's poses with the learned potential PET-MAD (90 atoms): 194 s on 16 vCPUs (AMD EPYC).", "a search for a step's saddles with the learned potential PET-MAD (90 atoms): 580 s on 16 vCPUs (AMD EPYC).", "rev-vdW-DF2 search for a saddle and its ends in our DFT code, with the learned potential PET-MAD choosing the steps, 2 runs (90 atoms): 796 to 1,522 s each on 16 vCPUs (AMD EPYC, Intel Xeon).", "rev-vdW-DF2 relaxation of a slab in our DFT code (87 atoms): 36 s on 16 vCPUs (AMD EPYC).", "rev-vdW-DF2 single point on a slab in our DFT code, with a search for lower electronic states, 3 runs (87 to 90 atoms): 24 to 343 s each on 16 vCPUs (AMD EPYC).", "r²SCAN+rVV10 single point on a slab in our DFT code, with a search for lower electronic states, 2 runs (87 to 90 atoms): 109 to 309 s each on 16 vCPUs (AMD EPYC, Intel Xeon).", "optB88-vdW single point on a slab in our DFT code, with a search for lower electronic states, 2 runs (87 to 90 atoms): 45 to 73 s each on 16 vCPUs (AMD EPYC).", "RPBE single point on a slab in our DFT code, with a search for lower electronic states, 2 runs (87 to 90 atoms): 39 to 55 s each on 16 vCPUs (AMD EPYC).", "searches for saddles and their ends with a learned potential, and not DFT (90 atoms): 27 s on one shared H100.", "rev-vdW-DF2 force constants of an adsorbate by finite differences in our DFT code (90 atoms): 589 s on 16 vCPUs (AMD EPYC)."]}